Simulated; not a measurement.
{"formula": "Sr2NiPt3Sb4", "space_group": "P-4m2", "property": "optical response and colour of a metal", "method": {"name": "r²SCAN", "program": "dft", "known_error": "In our tests on 21 metals, its reflectance near 633 nm missed the measured one by 4 percentage points in the median, but by 19 to 28 in copper, TiN and AuAl₂, and in an earlier test by 38 in VN."}, "notes": ["The spectrum is that of independent particles, without local fields or spin–orbit coupling. The free electrons' damping isn't calculated, but taken as 0.1 eV. The transitions between bands are smeared by 0.1 eV, and their lifetimes, which would smooth peaks and dips, are left out.", "A reflectance is a flat surface's at normal incidence, and the colour is that of its mirror reflection in daylight. They and ε are means over polarisations. The film is free-standing and has that mean ε, and the sunlight is AM1.5G. The sphere is far smaller than the wavelength, and a value for a range is a mean over photon energy.", "The lowest plasmon is taken as the first energy at which ε₁ rises through zero with an ε₂ under 2, or under 5 if that zero is sharp. The strongest peak of energy loss can lie far higher. Over 8 eV ε₁ often grazes zero, so the plasmon can be many eV wide, and another zero could have counted. Its energy hasn't been tested against measurement."], "values": {"unscreened_plasma_energy_of_free_electrons_eV": 3.97, "least_unscreened_plasma_energy_over_polarisations_eV": 2.88, "polarisation_of_plasmon_and_onset": "across c", "lowest_plasmon_eV": 13.96, "interband_onset_eV": null, "reflectance_percent": {"450 nm": 37, "550 nm": 44, "633 nm": 50, "650 nm": 51}, "permittivity_at_633_nm": {"ε1": -3.0, "ε2": 11}, "interband_ε2": {"0.5 eV": 57, "0.75 eV": 35, "1 eV": 25, "1.25 eV": 25, "1.5 eV": 13, "2 eV": 10, "3 eV": 8.4, "5 eV": 7.7}, "plasmonic_quality_−ε1/ε2_at_633_nm": 0.28, "colour_CIELAB": {"L*": 72, "a*": 2, "b*": 8, "C*": 9}, "sunlight_absorbed_by_an_opaque_piece_percent": 43, "daylight_through_a_10_nm_film_percent": 41, "width_of_hyperbolic_range_eV": 0.0, "absorption_of_a_small_sphere_in_water_um2_per_um3": {"400 to 700 nm": 24, "700 to 1350 nm": 7.7}, "mean_interband_ε2_from_800_to_2500_nm": 28}, "structure": {"cell": {"a": 4.637, "c": 10.643}, "sites": [["Sr", "2g", 0, 0.5, 0.2386], ["Ni", "1a", 0, 0, 0], ["Pt", "1b", 0.5, 0.5, 0], ["Pt", "2g", 0, 0.5, 0.6286], ["Sb", "1c", 0.5, 0.5, 0.5], ["Sb", "1d", 0, 0, 0.5], ["Sb", "2g", 0, 0.5, 0.8782]], "relaxed_in": "r²SCAN", "starting_structure": "a calculated one from the Alexandria database"}, "ground_state": {"method": "r²SCAN", "program": "dft", "energy_above_hull_meV_per_atom": 42, "magnetic_order": "none"}, "notes_on_the_results": {"notes": ["The free electrons' plasma energy is 3.97 eV (4.4 across c and 2.9 along c). The plasmon is given for light polarised across c, where the crystal conducts best. That polarisation's ε₁ first rises through zero at 3.30 eV, but with an ε₂ of 7.3 that is too damped to count as a plasmon. The lowest zero that is sharp, or has little loss, is the plasmon at 13.96 eV.", "Up to 8 eV, the mean ε₂ of the transitions between bands has a local peak of 8.7 at 4.6 eV. For light polarised across c, the ε₂ of the transitions between bands is already over 1 at 0.3 eV, the lowest energy that is looked at, so no onset is given. A clear window, in which it stays under 1 just above the plasmon, is looked for only where the plasmon lies under 5 eV.", "The absorption of a small sphere of it in water has no strong, clear peak between 0.5 and 5 eV, but rises to 52 μm² per μm³ by 5 eV. The sphere's plasmon needs ε₁ near −3.5 and a small ε₂.", "From 2.35 eV to 3.30 eV, ε₁ is negative for one polarisation and positive for another, and that is the widest of several such stretches. But to count as hyperbolic it has to be larger in size than ε₂ in both, and no such range is 0.05 eV wide. Within that stretch it comes nearest at 2.44 eV, where ε is −0.90 + 9.8i across c and 0.64 + 6.7i along c."]}, "run_times": {"this_property": ["r²SCAN single point with independent-particle optics (10 atoms, 256 k-points, 128-point k-mesh for the optics, 173 bands, k·p interpolation between the k-points): 2.8 min on 4 vCPUs (AMD EPYC)."]}}